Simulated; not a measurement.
{"formula": "BPO4", "space_group": "I-4", "property": "relaxed structure and ground state", "method": {"name": "vdW-DF3-opt2", "program": "VASP 6.6.1", "in_general": "The crystal is relaxed with density functional theory in VASP, a plane-wave PAW code, using vdW-DF3-opt2, a nonlocal van der Waals functional, with spin. DFT starts from a learned potential's guess (PET-MAD or PET-OMat) where that lies near the starting structure, and from the starting structure too where the guess goes far. A few collinear magnetic orders are tried wherever a moment survives, and the relaxation keeps the starting symmetry unless such an order lowers it. All this is at 0 K, for perfectly ordered crystals, without zero-point energy, spin–orbit coupling or a Hubbard U. VASP gives the energies, forces and stresses, and our own optimiser moves the atoms and the cell, with the stress corrected for the finite cutoff."}, "values": {"volume_Å3_per_atom": 10.41, "density_g_per_cm3": 2.81, "formation_energy_eV_per_atom": -2.414, "band_gap_eV": 7.28, "least_direct_gap_eV": 7.59, "magnetic_order": "none"}, "structure": {"cell": {"a": 4.324, "c": 6.683}, "sites": [["B", "2a", 0, 0, 0], ["P", "2c", 0, 0.5, 0.25], ["O", "8g", 0.1469, 0.2406, 0.123]], "relaxed_in": "vdW-DF3-opt2", "starting_structure": "a measured one from the Crystallography Open Database", "before_relaxation": {"space_group": "I-4", "cell": {"a": 4.332, "c": 6.64}, "sites": [["B", "2a", 0, 0, 0], ["P", "2c", 0, 0.5, 0.25], ["O", "8g", 0.138, 0.24, 0.119]]}}, "measured": ["Measured at an unlisted temperature: a = 4.332 Å and c = 6.640 Å (Zeitschrift für Physikalische Chemie, Abteilung B: Chemie der Elementarprozesse, Aufbau der Materie 24, 215, 1934; COD 1010299). Cells that old were often given in kX units, and so may be 0.2% too short. The relaxed volume is 0.3% larger. In the measured cell, the relaxed fractional coordinates put every atom within 0.05 Å of its measured place."], "notes_on_the_results": {"notes": ["Relaxed BPO₄: space group I-4, 6 atoms in the primitive cell, 10.41 Å³ per atom, 2.81 g/cm³", "Neighbours: B has 4 O at 1.47 Å. P has 4 O at 1.54 Å. O has 1 B at 1.47 Å and 1 P at 1.54 Å (B–O–P 130°).", "Formation energy: −2.414 eV per atom, from α-rhombohedral B (space group R-3m), black P (space group Cmce; measured enthalpies start from red P or else from white P, which lies higher) and O₂ molecules.", "Magnetism: no moments survive from a start with parallel spins.", "Band gap (vdW-DF3-opt2): 7.28 eV, indirect, from the zone-boundary point k = (0.5, 0, 0.5) to Γ. The least direct gap is 7.59 eV, at Γ. Here k is in the reciprocal axes of the conventional cell."]}, "run_times": {"this_calculation": ["VASP, vdW-DF3-opt2 single point, 2 runs (6 atoms): 29 s (300 k-points) and 66 s (75 k-points, spin-polarised, light settings) on 16 vCPUs (AMD EPYC).", "The learned potential PET-OMat, finite-difference Hessian to precondition DFT's relaxation (6 atoms): 12 s on 4 vCPUs (AMD EPYC).", "VASP, vdW-DF3-opt2 relaxation (6 atoms, 75 k-points, 3 steps): 3.3 min on 16 vCPUs (AMD EPYC).", "VASP, vdW-DF3-opt2 single point with band energies (6 atoms, 144 k-points, bands at 169 k-points): 45 s on 16 vCPUs (AMD EPYC).", "Together these used 90 vCPU-minutes."]}}